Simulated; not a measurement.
{"formula": "Sc12Cu5Sn", "space_group": "Immm", "property": "magnetic ground state among collinear orders", "method": {"name": "r²SCAN", "program": "dft", "known_error": "On metals with no moment on V to Ni or in an f shell in our tests, it told rightly whether a magnet has a net moment or is an antiferromagnet in 4 of 7, gave moments to 7 of 18 that have no magnetic order, and made weak magnets' moments several times too large. Its competing phases and elements may have used any of our builds. Put on one zero, their energies agreed within 0.13 meV per atom in nine of ten, but about one magnetic run in fifty ended in another state."}, "notes": ["The moments are spins alone, and a site's is that within a sphere whose radius is about 0.4 of its atom's shortest bond.", "A label such as Sc3 counts that element's sites, in the structure's order.", "The values with spin–orbit coupling rest on a further run, with no atom moved and the spins started along c. All the others leave it out."], "caution": "Some of these results are doubtful; see the notes after them.", "structure": {"cell": {"a": 8.874, "b": 8.925, "c": 9.344}, "sites": [["Sc", "8l", 0, 0.2933, 0.3182], ["Sc", "8m", 0.1998, 0, 0.2237], ["Sc", "8n", 0.1807, 0.2821, 0], ["Cu", "2a", 0, 0, 0], ["Cu", "4e", 0.3626, 0, 0], ["Cu", "4j", 0.5, 0, 0.3717], ["Sn", "2c", 0.5, 0.5, 0]], "relaxed_in": "r²SCAN", "starting_structure": "a calculated one from the Alexandria database"}, "values": {"magnetic_order": "ferromagnetic", "kind_of_order_is_decided_in_this_method": false, "net_moment_μB_per_formula_unit": 0.6, "magnetisation_T": 0.019, "site_moments_μB": {"Sc3": 0.06}, "spin_polarisation_at_fermi_level_percent": -4, "with_spin_orbit": {"net_spin_moment_μB_per_formula_unit": 0.52}, "without_it_on_the_same_k_points": {"net_spin_moment_μB_per_formula_unit": 0.52}, "list_of_orders": [{"order": "parallel spins", "energy_meV_per_magnetic_atom": 0}, {"order": "no moments", "energy_meV_per_magnetic_atom": 2.9}]}, "ground_state": {"method": "r²SCAN", "program": "dft", "energy_above_hull_meV_per_atom": 27}, "notes_on_the_results": {"notes": ["By their coarse meshes of k-points, the list's energies can be several meV off.", "The polarisation is averaged over about 0.1 eV, and is negative since it favours the minority spin.", "The magnetic order is undecided, since the lowest states are too close to rank with confidence. One of them has no moments, and the values are for another. DFT often gives a metal weak moments that the real one lacks, so this one's may not be real.", "This is the lowest state found from eight collinear starts. The list's distances and energies, per magnetic atom, are from rougher runs with fewer k-points, on the structure relaxed from parallel spins. With the full k-points, and relaxed only where that promised a gain, the best other state lies 2.8 meV per magnetic atom higher. The atoms that count as magnetic here are 1/3 of the Sc."]}}